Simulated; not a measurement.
{"formula": "Na3Ni2FeO6", "space_group": "C2/m", "property": "magnetic ground state among collinear orders", "method": {"name": "r²SCAN+U (U = 2.4 eV on Ni and 2.5 eV on Fe)", "program": "our DFT code", "known_error": "On oxides and halides with a U in our tests, it told rightly whether a magnet has a net moment or is an antiferromagnet in 158 of 184, missed measured ordered moments by 0.3 μB on average, and gave an order to 10 of 11 that really have none. Its competing phases and elements may have used any of our builds. Put on one zero, their energies agreed within 0.13 meV per atom in nine of ten, but about one magnetic run in fifty ended in another state."}, "notes": ["The moments are spins alone, and a site's is that within a sphere whose radius is about 0.4 of its atom's shortest bond.", "A label such as O2 counts that element's sites, in the structure's order.", "In our tests on oxides, the gap in r²SCAN with a U missed measured ones by 0.5 eV on average, and was about as often too wide as too narrow."], "caution": "Some of these results are doubtful; see the notes after them.", "values": {"magnetic_order": "antiferromagnetic", "kind_of_order_is_decided_in_this_method": true, "net_moment_μB_per_formula_unit": 0.0, "site_moments_μB": {"Ni": [1.02, -1.02], "Fe": [3.97, -3.97], "O2": [0.25, -0.25]}, "list_of_orders": [{"order": "the ground state's order (spins opposed in all of the Fe–Ni pairs at 2.88 Å, none of the Ni–Ni pairs at 2.89 Å, all at 3.02 Å, none at 5.51 Å and all at 5.62 Å)", "energy_meV_per_magnetic_atom": -17.7}, {"order": "spins opposed in all of the Fe–Ni pairs at 2.88 Å, none of the Ni–Ni pairs at 2.89 Å, all at 3.02 Å, all at 5.51 Å and none at 5.62 Å", "energy_meV_per_magnetic_atom": -17.6}, {"order": "spins opposed in all of the Fe–Ni pairs at 2.88 Å, all of the Ni–Ni pairs at 2.89 Å, half at 3.02 Å, half at 5.51 Å and none at 5.62 Å", "energy_meV_per_magnetic_atom": -15.6}, {"order": "Fe opposed to Ni (spins opposed in all of the Fe–Ni pairs at 2.88 Å, none of the Ni–Ni pairs at 2.89 Å, none at 3.02 Å, none at 5.51 Å and none at 5.62 Å)", "energy_meV_per_magnetic_atom": -4.9}, {"order": "parallel spins", "energy_meV_per_magnetic_atom": 0}]}, "structure": {"cell": {"a": 5.307, "b": 8.674, "c": 5.611, "beta": 110.15}, "sites": [["Na", "2a", 0, 0, 0], ["Na", "4g", 0, 0.3323, 0], ["Ni", "4h", 0, 0.1668, 0.5], ["Fe", "2d", 0, 0.5, 0.5], ["O", "4i", 0.2176, 0, 0.6927], ["O", "8j", 0.219, 0.3269, 0.7031]], "relaxed_in": "r²SCAN+U (U = 2.4 eV on Ni and 2.5 eV on Fe)", "starting_structure": "a calculated one from the Alexandria database"}, "ground_state": {"method": "r²SCAN+U", "program": "our DFT code", "energy_above_hull_meV_per_atom": 11}, "repeats": [{"of": "relaxation and ground state", "report": ["VASP relaxed Na₃Ni₂FeO₆ again in r²SCAN+U, from our DFT code's structure and magnetic order, with VASP's own PAW files. Our DFT code's values are in brackets.", "It has space group C2/m, with a = 5.295 Å (5.307 Å), b = 8.661 Å (8.674 Å), c = 5.605 Å (5.611 Å), β = 110.13° (110.15°), and no atom shifted by more than 0.004 Å within the cell.", "Formation energy: −1.523 eV per atom (−1.495).", "Volume: 10.05 Å³ per atom (10.10).", "Gap: 0.78 eV (0.69).", "Largest site moment: 4.01 μB (3.97).", "VASP's U acts within its atomic spheres, on other orbitals than our DFT code's, so the codes differ more than they would without a U. VASP's fitted energies for Ni, Fe and O were matched to our DFT code's results, so the formation energies agree partly by construction.", "In the repeat of the ground state's state, each element's largest moment in μB is Ni 1.01 (1.02), Fe 4.01 (3.97) and O 0.24 (0.25).", "The repeat ended in the magnetic order that it was started in.", "VASP can't search for the lowest filling of the d orbitals, so it was started from the one that our DFT code found, and kept that. Started from free atoms instead, it finds the same filling."], "run_times": {"this_calculation": ["The learned potential PET-OMat, finite-difference Hessian to precondition DFT's relaxation (24 atoms): 8 s on 4 vCPUs (AMD EPYC).", "VASP, r²SCAN+U relaxation (24 atoms, 180 k-points, spin-polarised, 2 steps): 29 min on 32 vCPUs (AMD EPYC).", "VASP, r²SCAN+U single point (24 atoms, 180 k-points, spin-polarised): 37 min on 16 vCPUs (AMD EPYC).", "VASP, r²SCAN+U single point with band energies (24 atoms, 180 k-points, bands at 210 k-points, spin-polarised): 46 min on 32 vCPUs (AMD EPYC).", "Together these used 50 vCPU-hours."]}}], "notes_on_the_results": {"notes": ["By their coarse meshes of k-points, the list's energies can be several meV off.", "Spins are opposed in all of the Fe–Ni pairs at 2.89 Å and in none of the Ni–Ni pairs at 2.89 Å.", "This is the lowest state found from 13 collinear starts. The list's distances and energies, per Ni or Fe atom, are from rougher runs with fewer k-points, on the structure relaxed from parallel spins. With the two compared states relaxed and with the full k-points, this state lies 18.0 meV per Ni or Fe atom below parallel spins. The list leaves out further states, from −15.3 up.", "The electrons with a U may settle in several states, and this is the lowest that a search found in this cell."]}}